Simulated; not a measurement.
{"formula": "C2H7NO3S", "space_group": "P2_1/c", "property": "band gap under pressure", "method": {"name": "r²SCAN+rVV10, from cells of slightly less and more volume with the shape and atoms relaxed, at 0 K", "program": "dft", "known_error": "In our tests of r²SCAN on nine mostly stiff crystals without moments, the gap's dE/d ln V was on average 1.0 eV from the measured one and its dE/dP 7 meV per GPa, though a soft crystal's error per GPa can be many times that."}, "notes": ["Its molecules, chains or layers are only weakly bound to one another, so the modulus, and any slope per GPa, is rough.", "The remaining notes are on the crystal's structure and ground state.", "In a crystal of molecules, the gap in r²SCAN+rVV10 was typically 35 to 45% narrower than by G₀W₀ in our tests."], "structure": {"cell": {"a": 5.285, "b": 11.626, "c": 7.438, "beta": 93.74}, "sites": [["C", "4e", 0.1628, 0.0541, 0.3103], ["C", "4e", 0.2959, 0.5614, 0.8246], ["H", "4e", 0.0391, 0.5455, 0.2299], ["H", "4e", 0.0372, 0.6417, 0.6425], ["H", "4e", 0.1838, 0.101, 0.4377], ["H", "4e", 0.2399, 0.6083, 0.9426], ["H", "4e", 0.3071, 0.7162, 0.6912], ["H", "4e", 0.3042, 0.6017, 0.5526], ["H", "4e", 0.5015, 0.5516, 0.8342], ["O", "4e", 0.1504, 0.2477, 0.6441], ["O", "4e", 0.2697, 0.0827, 0.9762], ["O", "4e", 0.4365, 0.6596, 0.2903], ["N", "4e", 0.2309, 0.6352, 0.6656], ["S", "4e", 0.2946, 0.1455, 0.1477]], "relaxed_in": "r²SCAN+rVV10", "starting_structure": "a measured one from the Crystallography Open Database"}, "values": {"gap_slope_with_pressure_meV_per_GPa": 209, "gap_slope_with_log_volume_eV": -4.25, "least_direct_gap_slope_with_log_volume_eV": -4.45, "hydrostatic_bulk_modulus_GPa": 20.4}, "ground_state": {"method": "r²SCAN+rVV10", "program": "dft", "energy_above_hull_meV_per_atom": 105, "band_gap_eV": 6.56, "magnetic_order": "none"}, "notes_on_the_results": {"notes": ["With 2% less and more volume (steps of 0.02 in ln V), and the shape and atoms relaxed, the pressure changes by +0.45 and −0.36 GPa, which is a bulk modulus of 20.4 GPa. Each 1% of volume changes a by 0.04%, b by 0.05% and c by 0.91%, and the angles too.", "The r²SCAN+rVV10 gap changes by +87 meV when squeezed and by −83 meV when stretched, so dE/d ln V is −4.25 eV and dE/dP is 208.7 meV per GPa.", "The least direct gap changes by +91 meV when squeezed and by −87 meV when stretched, so its dE/d ln V is −4.45 eV and its dE/dP is 218.2 meV per GPa.", "The remaining notes are on the crystal's structure and ground state.", "Its volume ends 6% smaller and its cell's c ends 6% shorter than in the measured structure from which it began. The calculation leaves out thermal and zero-point expansion."]}, "run_times": {"this_property": ["r²SCAN+rVV10 relaxation in a fixed cell, 9 runs (56 atoms, 84 k-points): from 28 s (1 step) to 83 s (7 steps) on 16 vCPUs (Intel Xeon), summing to 8.3 min.", "r²SCAN+rVV10 single point with band energies, 3 runs (56 atoms, 24 k-points, bands at 32 k-points): 14 to 21 s each on 16 vCPUs (Intel Xeon), summing to 50 s.", "Together these used 2.4 vCPU-hours."]}}